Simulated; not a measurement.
{"formula": "Bi3CuO6", "space_group": "Cmc2_1", "property": "band gap", "method": {"name": "HSE06, without phonons or spin–orbit coupling", "program": "dft", "known_error": "In our tests HSE06 and r²SCAN disagreed on which magnets are half-metals, as on Co₂MnSi and Co₂FeSi, and we have no test of one spin's gap against measurement."}, "notes": ["HSE06 exaggerates a metal's splitting of the spins, and can make a half-metal of one that really has no such gap, or no moments.", "The calculation keeps the crystal's symmetry, so it could miss a gap that needs orbitals or charges to order, or atoms to pair.", "The remaining notes are on the crystal's structure and ground state.", "r²SCAN binds monovalent Cu in oxides too weakly against divalent Cu and the metal, by about 0.1 eV for each Cu atom in our test against measurement. So it makes Cu₂O unstable against CuO and Cu, though the real one is stable.", "Without a U, r²SCAN can turn an insulating oxide or halide with moments into a metal.", "r²SCAN can give a metal moments that are too large, or that the real one lacks, and can choose the wrong order."], "caution": "Some of these results are doubtful; see the notes after them.", "structure": {"cell": {"a": 9.641, "b": 11.203, "c": 5.381}, "sites": [["Bi", "4a", 0, 0.1018, 0], ["Bi", "8b", 0.203, 0.3717, -0.0044], ["Cu", "4a", 0, 0.3766, 0.496], ["O", "4a", 0, 0.2826, 0.21], ["O", "4a", 0, 0.4714, 0.7921], ["O", "8b", 0.1406, 0.0251, 0.2677], ["O", "8b", 0.1639, 0.277, 0.6498]], "relaxed_in": "r²SCAN", "starting_structure": "a calculated one from the Alexandria database"}, "values": {"band_gap_eV": 0.0, "gap_of_one_spin_eV": 1.74, "sizes_of_the_largest_moments_within_atomic_spheres_μB": {"Cu": 0.52, "O": 0.13}}, "ground_state": {"method": "r²SCAN", "program": "dft", "energy_above_hull_meV_per_atom": 123, "band_gap_eV": 0.0, "band_gap_with_spin_orbit_eV": 0.0, "magnetic_order": "ferromagnetic", "kind_of_order_is_decided_in_this_method": false}, "notes_on_the_results": {"notes": ["The valence and conduction bands overlap, by at least 0.23 eV.", "It is a half-metal in HSE06: the majority spin has a gap of 1.74 eV, with the Fermi level about 0.2 eV above the gap's lower edge.", "In r²SCAN it isn't a half-metal.", "HSE06's run for the gap ends with other moments than the ground state's: the moment on one Cu goes from 0.13 to 0.52 μB.", "The remaining notes are on the crystal's structure and ground state.", "The magnetic order is undecided, since the lowest states are too close to rank with confidence."]}, "run_times": {"this_property": ["HSE06 single point with band energies (20 atoms, 54 k-points, bands at 8 k-points, spin-polarised): 31 min on 16 vCPUs (AMD EPYC).", "PBEsol+U single point (20 atoms, 8 k-points, spin-polarised): 9 s on 4 vCPUs (AMD EPYC).", "HSE06 single point (20 atoms, 54 k-points, spin-polarised): 5.7 min on 16 vCPUs (AMD EPYC).", "Together these used 9.7 vCPU-hours."]}}